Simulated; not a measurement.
{"formula": "BaYMn2O5", "space_group": "P4/mmm", "property": "altermagnetism and spin splitting", "method": {"name": "r²SCAN+U (U = 1.7 eV on Mn)", "program": "dft", "known_error": "Its classing of a given order agreed with a second analysis for all 137 antiferromagnets in our tests, so it is as sure as the calculated order and structure."}, "notes": ["These values belong to the calculated collinear order, which may well not be the real one, and another order would have others.", "In the calculated order, spins are opposed in all of the Mn–Mn pairs at 3.53 Å and in none at 3.93 Å. The real crystal's pattern can be another.", "The remaining notes are on the crystal's structure and ground state.", "A measured crystal that otherwise matches it is reported with a distortion to a lower symmetry, which the calculated one lacks.", "r²SCAN+U can choose the wrong magnetic order, or give one to a crystal that really has none."], "caution": "The crystal's structure or ground state is in some doubt; see the notes after the results.", "values": {"is_altermagnet": false, "largest_spin_moment_within_a_sphere_μB": 3.68}, "measured": ["Measured on BaYMn2O5 (P4/nmm): ordered moment 3.91 μB (for Mn, powder neutron diffraction)."], "structure": {"cell": {"a": 3.933, "c": 7.602}, "sites": [["Ba", "1a", 0, 0, 0], ["Y", "1b", 0, 0, 0.5], ["Mn", "2h", 0.5, 0.5, 0.268], ["O", "1c", 0.5, 0.5, 0], ["O", "4i", 0, 0.5, 0.3154]], "relaxed_in": "r²SCAN+U (U = 1.7 eV on Mn)", "starting_structure": "a calculated one from the Materials Project"}, "ground_state": {"method": "r²SCAN+U", "program": "dft", "energy_above_hull_meV_per_atom": 0, "magnetic_order": "antiferromagnetic", "kind_of_order_is_decided_in_this_method": false}, "notes_on_the_results": {"notes": ["It isn't an altermagnet, since an inversion takes one spin's atoms to the other's, which makes the two spins' bands the same at every k-point. None of the orders that were searched is one.", "The remaining notes are on the crystal's structure and ground state.", "The Mn ions lie on a symmetry axis and, by a rough count from the net moment, may have their d level partly filled, and no run started from a Jahn–Teller distortion that alternates from ion to ion. So r²SCAN+U could have missed a gap that needs such a distortion, or an order of the orbitals or charges.", "The crystal comes out as a metal with its U, which suits insulators: a U favours moments, and an order of charges or orbitals that would open a gap can be missed."]}}